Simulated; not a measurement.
{"formula": "Ni3MnS4", "space_group": "P-43m", "property": "a calculation that gave no result", "of": {"calculation": "the phonons' Boltzmann equation", "settings": {"functional": "r2SCAN", "temperature": 300, "grain": 100}}, "method": {"name": "the phonons' Boltzmann equation, for the crystal as relaxed in r²SCAN", "program": "dft"}, "notes": ["The remaining notes are on the crystal's structure and ground state.", "Without a U, r²SCAN can turn an insulating sulfide or selenide with moments into a metal, as r²SCAN did GaV₄S₈ in our tests, though most such metals had no gap in HSE06 either.", "r²SCAN can give a metal moments that are too large, or that the real one lacks, and can choose the wrong order."], "caution": "The crystal's structure or ground state is in some doubt; see the notes after the results.", "structure": {"cell": {"a": 5.134}, "sites": [["Ni", "3c", 0, 0.5, 0.5], ["Mn", "1b", 0.5, 0.5, 0.5], ["S", "4e", 0.2563, 0.2563, 0.2563]], "relaxed_in": "r²SCAN", "starting_structure": "a calculated one from the Alexandria database"}, "ground_state": {"method": "r²SCAN", "program": "dft", "energy_above_hull_meV_per_atom": 115, "magnetic_order": "ferrimagnetic", "kind_of_order_is_decided_in_this_method": false}, "notes_on_the_results": {"notes": ["The conductivity isn't settled, since in 2 of the first 2 pairs of displaced supercells the electrons settled with other magnetic moments than the crystal's at rest. The supercells have other k-points and another smearing than the ground state, which can change a metal's moments too.", "The remaining notes are on the crystal's structure and ground state.", "The magnetic order is undecided, since the lowest states are too close to rank with confidence."]}, "run_times": {"this_calculation": ["Drawing of randomly displaced supercells: 1 s on 4 vCPUs (AMD EPYC).", "r²SCAN single point, 4 runs (spin-polarised): from 27 s (24 atoms, 48 k-points) to 99 s (40 atoms, 36 k-points) on 16 vCPUs (AMD EPYC), summing to 3.8 min.", "Together these used 60 vCPU-minutes."]}}